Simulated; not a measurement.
{"formula": "TiCl2", "space_group": "P-3m1", "property": "surface energy and band edges", "of": {"face": "(1 1 -2 1)", "termination": "half a plane of Cl, with half a plane of Ti at 0.43 Å, half a plane of Cl at 0.86 Å and Cl at 1.77 Å beneath it as cut"}, "method": {"name": "r²SCAN+U+rVV10 (U = 1.4 eV on Ti) on a slab, with HSE06 for the band edges that are marked so", "program": "dft", "known_error": "Magnets with a gap are untested, and on ten faces of other crystals ionisation energies were on average 0.8 eV too low in r²SCAN and 0.4 eV off in HSE06, and up to 1.7 and 1.1 too low. No slab in those tests had a U."}, "notes": ["The slab was started in the crystal's magnetic order, and no other was tried at the face.", "Layers, chains or molecules can stay where the learned potential left them, with forces under the limit, so the outer atoms' moves are unsure.", "The moments are sizes, for each element's outermost atoms, however deep those lie. Each is within a sphere whose radius is about 0.4 of its atom's shortest bond, so a change in that bond at the face changes the value by that alone.", "The cut isn't flat, but goes round some atoms.", "The cut breaks 10.3 Ti–Cl (2.55 Å) bonds per nm², for the two new faces together.", "The slab is bare and stoichiometric. A learned potential (PET-OMat) chose its cut and starting positions, from which r²SCAN+U+rVV10 relaxed it, with its middle held. A reconstruction may have been missed.", "The remaining notes are on the crystal's structure and ground state.", "In our tests on five chlorides and bromides, the gap in r²SCAN with a U was up to 1.5 eV too narrow.", "r²SCAN+U+rVV10 can choose the wrong magnetic order, or give one to a crystal that really has none."], "caution": "Some of these results are doubtful; see the notes after them.", "values": {"surface_energy_J_per_m2": null, "ionisation_energy_eV": 4.95, "electron_affinity_eV": 2.87, "ionisation_energy_hse06_eV": 5.09, "electron_affinity_hse06_eV": 2.48, "gap_at_face_eV": 2.08, "tensile_surface_stress_averaged_over_directions_N_per_m": 0.0, "outer_atoms_move_out_from_slab_middle_A": {"Cl": 0.05}, "moment_within_spheres_of_topmost_atoms_μB": {"Ti": 1.5}, "their_moment_within_spheres_in_the_crystal_μB": {"Ti": 1.54}}, "structure": {"cell": {"a": 3.705, "c": 5.792}, "sites": [["Ti", "1a", 0, 0, 0], ["Cl", "2d", "1/3", "2/3", 0.2416]], "relaxed_in": "r²SCAN+U+rVV10 (U = 1.4 eV on Ti)", "starting_structure": "a calculated one from the Materials Project", "slab": {"atoms": 66, "thickness_A": 19.5, "surface_cell": {"a": 6.39, "b": 12.17, "gamma": 89.6}}}, "ground_state": {"method": "r²SCAN+U+rVV10", "program": "dft", "energy_above_hull_meV_per_atom": 0, "magnetic_order": "antiferromagnetic", "kind_of_order_is_decided_in_this_method": false}, "notes_on_the_results": {"notes": ["Relaxed in a learned potential, the crystal would itself distort in this face's cell. That may have lowered the surface energy by up to 0.38 J/m², so it isn't given as a value. The slab's free planes may have distorted too, so its other values are less sure.", "In HSE06 the crystal and the slab may have their open shells in different states, so its band edges are less sure.", "In the slab's middle, the orbitals that have a U started from the crystal's own filling. Near its faces they went on from a thinner slab's, which had started from that too. The free atoms were slightly shaken. Some or all of the outer Ti ions ended in another filling than the crystal's. The outer ions' other fillings weren't searched, and one may lie lower.", "Another cut of this face, which the learned potential puts about as low or lower, wasn't calculated to the end or failed a check.", "The remaining notes are on the crystal's structure and ground state.", "The crystal's relaxation moved far from the starting structure.", "The lowest calculated mixture of competing phases rests on the fitted energy of Ti, with which that metal's compounds are usually off by 0.1 eV for each of its atoms, and seldom by over 0.3. Alloys and other metal-rich compounds of Ti are left out in r²SCAN+U+rVV10, and one of them might lower the mixture.", "The magnetic order is undecided, since the states that were compared may fill their orbitals differently.", "In its magnetic order, a distortion strains the crystal by up to 0.6%, which is averaged out in the structure that is given."]}, "run_times": {"this_property": ["The learned potential PET-OMat, first guess at the structure, which DFT may not use (6 atoms): 9 s on 4 vCPUs (Intel Xeon).", "The learned potential PET-OMat, screening and relaxations of candidate slabs, 3 runs (at most 96 atoms): from 49 s (1 face) to 84 s (12 faces) on 16 vCPUs, summing to 3.1 min.", "r²SCAN+U+rVV10 relaxation in a fixed cell, 11 runs (spin-polarised): from 11 s (6 atoms, 120 k-points, 4 steps) to 6.9 min (48 atoms, 6 k-points, cell with vacuum, 7 steps) on 16 vCPUs, summing to 27 min.", "r²SCAN+U+rVV10 single point, 3 runs (6 atoms, spin-polarised): from 8 s (120 k-points) to 16 s (112 k-points) on 4 vCPUs (AMD EPYC), summing to 33 s.", "r²SCAN+U+rVV10 single point, 12 runs (spin-polarised, cell with vacuum): from 8 s (18 atoms, 8 k-points) to 75 s (66 atoms, 8 k-points) on 16 vCPUs, summing to 7.7 min.", "r²SCAN+U+rVV10 single point with band energies, 4 runs (spin-polarised, cell with vacuum): from 60 s (42 atoms, 12 k-points, bands at 20 k-points) to 3.4 min (66 atoms, 8 k-points, bands at 17 k-points) on 16 vCPUs, summing to 8.4 min.", "r²SCAN+U+rVV10 single point with band energies (6 atoms, 54 k-points, bands at 1 k-point, spin-polarised): 6 s on 4 vCPUs (AMD EPYC).", "HSE06 single point with band energies (6 atoms, 54 k-points, bands at 5 k-points, spin-polarised): 23 s on 16 vCPUs (AMD EPYC).", "HSE06 single point, 4 runs (spin-polarised, cell with vacuum): from 8.6 min (18 atoms, 8 k-points) to 37 min (48 atoms, 2 k-points) on 16 vCPUs, summing to 90 min.", "Together these used 37 vCPU-hours.", "These runs were for 4 cuts of its faces together."]}}